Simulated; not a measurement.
{"formula": "AgNbO(SeO3)2", "space_group": "Cmcm", "property": "lattice thermal conductivity", "of": {"temperature_K": 300}, "method": {"name": "harmonic phonons by finite displacements in r²SCAN+rVV10", "program": "Our DFT code for the forces and phonopy 4.13 for the interpolation, with our own scripts for the force constants and sums", "known_error": "In our tests of r²SCAN, 11 of 136 crystals with a measured structure had an imaginary mode, and in 7 crystals whose lowest mode was at 20i to 73i cm⁻¹, VASP's lay within 9 cm⁻¹ of it."}, "notes": ["The remaining notes are on the crystal's structure and ground state.", "r²SCAN+rVV10 puts Cu's and Ag's filled d levels too high, so such a compound's gap is typically 0.8 to 1.5 eV too narrow, and can close."], "caution": "Some of these results are doubtful; see the notes after them.", "values": {"conductivity_W_per_m_K": null}, "structure": {"cell": {"a": 10.691, "b": 7.748, "c": 7.288}, "sites": [["Ag", "4a", 0, 0, 0], ["Nb", "4b", 0, 0.5, 0], ["Se", "8g", 0.2127, 0.2351, 0.25], ["O", "4c", 0, 0.5829, 0.25], ["O", "8g", 0.1462, 0.0406, 0.25], ["O", "16h", 0.1318, 0.3287, 0.0665]], "relaxed_in": "r²SCAN+rVV10", "starting_structure": "a measured one from the Crystallography Open Database"}, "ground_state": {"method": "r²SCAN+rVV10", "program": "our DFT code", "energy_above_hull_meV_per_atom": 0, "magnetic_order": "none"}, "notes_on_the_results": {"notes": ["No conductivity was calculated, since the Boltzmann equation needs every phonon to be real.", "There are imaginary modes at 3 of the 6 wavevectors that were calculated. The lowest calculated mode is 112i cm⁻¹ at Γ. It has 76% of its kinetic energy on Nb and 15% on O, and moves the atoms mostly along c. Nb moves furthest. So the crystal would distort at 0 K, unless zero-point motion prevents it. Heat can make such a structure stable, which harmonic phonons can't show."]}, "run_times": {"this_property": ["Our DFT code, r²SCAN+rVV10 single point, 92 runs: from 14 s (22 atoms, 128 k-points) to 79 s (44 atoms, 64 k-points) on 16 vCPUs (AMD EPYC), summing to 74 min.", "Our DFT code, r²SCAN DFPT permittivity and Born charges with their ground state (22 atoms, 48 k-points, further k-points of its own for the field's response): 42 s on 16 vCPUs (AMD EPYC).", "phonopy, phonon spectrum and thermal properties from given force constants (22 atoms): 5 s on 4 vCPUs (AMD EPYC).", "phonopy, phonon density of states from given force constants (22 atoms): 3 s on 4 vCPUs (AMD EPYC).", "Together these used 20 vCPU-hours."]}}